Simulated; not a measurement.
{"formula": "Ag3Au4Ge", "space_group": "I4/mmm", "property": "plasma frequency and Fermi velocity", "method": {"name": "r²SCAN", "program": "The DFT code and BoltzTraP2 26.3.1", "known_error": "In our tests on 28 metals, its plasma frequencies missed the measured ones by 13% in the median and were mostly too high, most of all in the magnets Fe and FeSn, at 1.7 and 2.6 times the measured."}, "notes": ["BoltzTraP2 interpolated the bands from 1734 irreducible k-points. The sums over the Fermi surface are at 300 K, without spin–orbit coupling. The plasma frequency is Drude's, unscreened. All electrons are taken to have one mean free path λ, which isn't calculated. Correlations that make electrons heavier are left out."], "structure": {"cell": {"a": 4.212, "c": 15.759}, "sites": [["Ag", "2a", 0, 0, 0], ["Ag", "4e", 0, 0, 0.2486], ["Au", "8g", 0, 0.5, 0.1239], ["Ge", "2b", 0, 0, 0.5]], "relaxed_in": "r²SCAN", "starting_structure": "a calculated one from the Alexandria database"}, "values": {"plasma_frequency_eV": 6.05, "rms_fermi_velocity_1e5_m_per_s": 9.46, "resistivity_times_mean_free_path_1e-16_ohm_m2": 13.5, "lowest_plasma_frequency_eV": 5.21, "highest_plasma_frequency_eV": 6.43, "resistivity_times_mean_free_path_along_best_axis_1e-16_ohm_m2": 12.1, "resistivity_times_mean_free_path_along_worst_axis_1e-16_ohm_m2": 17.5}, "ground_state": {"method": "r²SCAN", "program": "dft", "energy_above_hull_meV_per_atom": 84, "magnetic_order": "none"}, "notes_on_the_results": {"notes": ["The plasma frequency is 6.43 eV in the ab plane and 5.21 along c, with a root mean square of 6.05. On their own k-mesh, these sums have 0.27 states per eV and atom at the Fermi level.", "The resistivity times λ is 12.1 × 10⁻¹⁶ Ω m² in the ab plane and 17.5 along c, with a harmonic mean of 13.5.", "The remaining notes are on the crystal's structure and ground state.", "The crystal's relaxation began in space group Immm with 8 atoms in the primitive cell, and ended within 0.03 Å of the higher symmetry of space group I4/mmm."]}, "run_times": {"this_property": ["r²SCAN single point with band energies (8 atoms, 336 k-points, bands at 98 k-points): 27 s on 4 vCPUs (Intel Xeon).", "r²SCAN single point with band energies, 7 runs (8 atoms, 336 k-points): from 10 s to 28 s (both of those: bands at 867 k-points) on 16 vCPUs, summing to 2.1 min.", "BoltzTraP2, band interpolation and Boltzmann transport, 4 runs (8 atoms, 5 bands): from 9 s (98 irreducible k-points) to 27 s (1,734 irreducible k-points) on 4 vCPUs (AMD EPYC), summing to 57 s.", "Together these used 39 vCPU-minutes."]}}